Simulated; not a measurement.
{"formula": "KBeInI4", "space_group": "P2_1/m", "property": "relaxed structure and formation energy", "method": {"name": "r²SCAN+rVV10", "program": "our DFT code"}, "notes": ["The values with spin–orbit coupling rest on a further run, with no atom moved. All the others leave it out. In our tests on six compounds, our DFT code and VASP differed by 0.01 eV per atom on average in the coupling's effect on the formation energy.", "The hull is built from a list of measured and predicted phases of these elements, in the same method. Most of those were relaxed by a learned potential and then loosely by DFT, which in a few left the potential's cell as it was.", "A label such as I1 counts that element's sites, in the structure's order.", "The formation energy is relative to bcc K, hcp Be, fcc In and solid I₂.", "Our list of phases has no other structure of this formula, so none was compared.", "The gap of a halide in r²SCAN+rVV10 is typically 25 to 35% too narrow, by our tests.", "With spin–orbit coupling a gap in r²SCAN+rVV10 is usually too narrow, so it needn't be nearer the real one than the gap without."], "structure": {"cell": {"a": 7.267, "b": 7.714, "c": 9.753, "beta": 109.48}, "sites": [["K", "2e", 0.1969, 0.25, 0.0366], ["Be", "2e", 0.7993, 0.25, 0.2173], ["In", "2e", 0.2833, 0.25, 0.5836], ["I", "2e", 0.5818, 0.25, 0.3561], ["I", "2e", 0.6381, 0.25, 0.9548], ["I", "4f", -0.0148, 0.5012, 0.7168]], "relaxed_in": "r²SCAN+rVV10", "before_relaxation": {"source": "a calculated one from the Alexandria database", "space_group": "P2_1/m", "cell": {"a": 7.71, "b": 7.905, "c": 9.803, "beta": 107.89}, "sites": [["K", "2e", 0.2223, 0.25, 0.047], ["Be", "2e", 0.7887, 0.25, 0.2106], ["In", "2e", 0.2564, 0.25, 0.563], ["I", "2e", 0.5916, 0.25, 0.3614], ["I", "2e", 0.6366, 0.25, 0.9555], ["I", "4f", 0.0058, 0.5062, 0.7272]]}}, "values": {"formation_energy_eV_per_atom": -0.907, "energy_above_hull_meV_per_atom": 10, "cohesive_energy_eV_per_atom": 2.8, "band_gap_eV": 3.27, "gap_is_direct": false, "least_direct_gap_eV": 3.58, "density_g_per_cm3": 4.32, "volume_Å3_per_atom": 36.82, "magnetic_order": "none", "formation_energy_with_spin_orbit_eV_per_atom": -0.889, "band_gap_with_spin_orbit_eV": 3.11, "least_direct_gap_with_spin_orbit_eV": 3.32, "dimensions_of_bonding": 3, "is_polar": false, "nearest_neighbours_Å": {"Be–I": 2.4, "K–I": 3.42, "In–I": 3.47}, "neighbours": {"K": "9 I at 3.42 to 4.03 Å and 1 Be at 3.85 Å", "Be": "4 I (1 at 2.40, 2 at 2.42 and 1 at 2.43 Å) [BeI₄ tetrahedron, angles 105 to 115°]", "In": "8 I at 3.47 to 3.98 Å", "I1": "1 Be at 2.40 Å, 1 K at 3.42 Å and 3 In (1 at 3.58 and 2 at 3.98 Å)", "I2": "1 Be at 2.43 Å, 4 K (1 at 3.55, 1 at 3.87 and 2 at 4.03 Å) and 1 In at 3.68 Å", "I3": "1 Be at 2.42 Å, 2 In at 3.47 and 3.50 Å and 2 K at 3.56 and 3.65 Å"}, "lowest_mixture_of_other_formulas": [{"formula": "K2BeI4", "space_group": "P2_1/m", "share_of_atoms": 0.5, "formation_energy_eV_per_atom": -1.259, "structure_is_by_analogy": true}, {"formula": "InI", "space_group": "Cmcm", "share_of_atoms": 0.286, "formation_energy_eV_per_atom": -0.522, "structure_is_from": "the Materials Project"}, {"formula": "BeI2", "space_group": "I4_1/acd", "share_of_atoms": 0.214, "formation_energy_eV_per_atom": -0.65, "structure_is_from": "the Materials Project"}], "energy_above_that_mixture_meV_per_atom": 10}, "notes_on_the_results": {"notes": ["DFT reaches this structure both by itself and after a learned potential has taken the relaxation's first steps. No distortion of lower symmetry was looked for, except any that an order of spins or orbitals brings, so the crystal may be unstable against one.", "Through its 4 I, Be shares edges with 3 In, and corners with 2 In. Through its 8 I, In shares edges with 3 Be and 4 In, and corners with 2 Be and 2 In. That count leaves out K.", "No moments survive from a start with parallel spins.", "The band gap is indirect, from a point near k = (0, 0.38, 0.5) to a point near k = (0.17, 0, −0.07). The least direct gap lies at a point near k = (0, 0, 0.25). Here k is in the reciprocal axes of the conventional cell."], "on_the_method": {"known_error": "On compounds with a large volume per atom in our tests, it missed measured formation enthalpies by 0.06 eV per atom and volumes by 1.7% on average. Its competing phases and elements may have used any of our builds. Put on one zero, their energies agreed within 0.13 meV per atom in nine of ten, but about one magnetic run in fifty ended in another state."}}, "run_times": {"relaxation_and_ground_state": ["The learned potential PET-MAD, first guess at the structure, which DFT may not use (14 atoms): 12 s on 4 vCPUs (AMD EPYC).", "Our DFT code, r²SCAN+rVV10 single point, 2 runs (14 atoms, 3×3×3 k-mesh, spin-polarised): 15 to 18 s each on 16 vCPUs (Intel Xeon).", "Our DFT code, r²SCAN+rVV10 single point (14 atoms, 18 k-points): 12 s on 4 vCPUs (Intel Xeon).", "Our DFT code, r²SCAN+rVV10 relaxation, 4 runs (14 atoms): from 6 s (18 k-points, 4 steps) to 23 s (3×3×3 k-mesh, 8 steps) on 16 vCPUs (Intel Xeon), summing to 56 s.", "Our DFT code, r²SCAN+rVV10 single point with band energies, 3 runs (14 atoms, 24 k-points): from 12 s (bands at 56 k-points) to 17 s (bands at 41 k-points) on 16 vCPUs, summing to 44 s.", "Our DFT code, r²SCAN+rVV10+SOC single point with band energies, 2 runs (14 atoms, 18 k-points): 25 s (bands at 15 k-points) and 26 s (with a search for the band edges over many further k-points) on 16 vCPUs (Intel Xeon).", "Together these used 51 vCPU-minutes."]}}